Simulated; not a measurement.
{"formula": "FeNi2CuN", "space_group": "P4/mmm", "property": "magnetic ground state among collinear orders", "method": {"name": "r²SCAN", "program": "dft", "known_error": "On metals of V to Ni other than oxides and halides in our tests, it told rightly whether a magnet has a net moment or is an antiferromagnet in 82 of 96, made strong magnets' net moments 14% too large on average, and gave moments to 13 of 22 that have no magnetic order. Its competing phases and elements may have used any of our builds. Put on one zero, their energies agreed within 0.13 meV per atom in nine of ten, but about one magnetic run in fifty ended in another state."}, "notes": ["The moments are spins alone, and a site's is that within a sphere whose radius is about 0.4 of its atom's shortest bond.", "Plain r²SCAN's moments in the antiferromagnetic metals that we tested were about right where the measured ones are large, but 1 to 2 μB too high where those are about 2 μB or less. Plain r²SCAN also gives moments, small or large, to many metals that have no magnetic order."], "caution": "Some of these results are doubtful; see the notes after them.", "values": {"magnetic_order": "antiferromagnetic", "kind_of_order_is_decided_in_this_method": false, "net_moment_μB_per_formula_unit": 0.0, "site_moments_μB": {"Fe": [2.5, -2.5], "N": [0.04, -0.04]}, "list_of_orders": [{"order": "spins opposed in none of the Fe–Fe pairs at 3.72 Å and all at 3.80 Å", "energy_meV_per_magnetic_atom": -71}, {"order": "the ground state's order (spins opposed in all of the Fe–Fe pairs at 3.72 Å and none at 3.80 Å)", "energy_meV_per_magnetic_atom": -70}, {"order": "spins opposed in half of the Fe–Fe pairs at 3.72 Å and all at 3.80 Å", "energy_meV_per_magnetic_atom": -35}, {"order": "spins opposed in all of the Fe–Fe pairs at 3.72 Å and all at 3.80 Å", "energy_meV_per_magnetic_atom": -24}, {"order": "parallel spins", "energy_meV_per_magnetic_atom": 0}]}, "structure": {"cell": {"a": 3.726, "c": 3.762}, "sites": [["Fe", "1a", 0, 0, 0], ["Ni", "2e", 0, 0.5, 0.5], ["Cu", "1c", 0.5, 0.5, 0], ["N", "1b", 0, 0, 0.5]], "relaxed_in": "r²SCAN", "starting_structure": "a calculated one from the Alexandria database"}, "ground_state": {"method": "r²SCAN", "program": "dft", "energy_above_hull_meV_per_atom": 55}, "notes_on_the_results": {"notes": ["By their coarse meshes of k-points, the list's energies can be several meV off.", "The magnetic order is undecided, since the lowest states are too close to rank with confidence. One of them has a net moment of 0.4 μB per formula unit, and the values are for another. Spins are opposed in all of the Fe–Fe pairs at 3.73 Å and in none at 3.76 Å. The spins form alternating (110) layers, 2.6 Å apart. The pairs that N bridges at over 140° are Fe–N–Fe at 3.76 Å (180°), all parallel.", "This is the lowest state found from seven collinear starts. The list's distances and energies, per Fe, are from rougher runs with fewer k-points, on the structure relaxed from parallel spins. With the two compared states relaxed and with the full k-points, this state lies 78 meV per Fe below parallel spins. The order that is lowest in the list ends 3.5 meV per Fe above this one. The list leaves out further states, from 0.0 up."]}}